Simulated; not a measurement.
{"what": "One Ar atom of 50 eV hits a monolayer of WS₂, along the normal, as an ion from a plasma would", "aimed_at": "a point 0.1 Å from the highest W atom", "series": "Other records change one of the energy, the projectile, the angle, the aim and the surface.", "method": "Born–Oppenheimer dynamics on r²SCAN forces from plane-wave PAW DFT in VASP, at a cutoff of 400 eV, with the PAW files S_GW, W_sv_GW and Ar_GW, the Γ point, Gaussian smearing of 0.08 eV and no dipole correction. Our script moved the atoms by velocity Verlet, with a varying time step. The slab was relaxed in r²SCAN, to forces of 0.01 eV/Å, and starts at rest, with no thermal or zero-point motion. The Ar arrives as a neutral atom with 50 eV far from the surface, and stands for an ion that has been neutralised on its way in. Atoms over 7.1 Å to the side of the first contact have a weak friction, which takes up what would have spread sideways, unless the projectile has touched them or they're off their sites. Spin-polarised states are tried as atoms come loose. They're also tried every 70 steps while a bond is broken. Up to 32 more trials come every four steps while a recoil of B, C, N, O, S, Se, Mo or W that has been torn from its bonds has no moment, or has come back with a high spin (when a lower one is tried), and up to 20 of them every ten steps while a bond is broken and there's no spin. A torn recoil counts as loose. If a trial's state is lower, and the atom or group that gains the moment is loose, that gets the difference back as motion, having been pulled back by too high a state. Otherwise the difference is lost. Whatever comes clear of the slab is taken out of the cell, and its energy is corrected for the rest of its way by calculating it and the slab apart. The run ends 60 fs after the last atom had 1 eV or was on its way out, or at a limit of time or steps. It goes on for up to 510 fs after the hardest collision while a halogen, or a projectile heavier than He, is driven in and most of the energy is potential, since it may then rebound. If a bond has changed, or the slab has gained or lost an atom, it's then relaxed with its back held, which is a sudden quench.", "surface": "The sheet has the bulk crystal's lattice, and hangs free. For this impact it was repeated sideways, to 2.25 times the area. The cell is W₃₆S₇₂, over 313 Å², and 3.1 Å thick.", "known_errors": "This is one trajectory, and no yield or mean. The first collision changes smoothly with the aim and the energy, but what leaves and what damage stays can change wholly with a shift of a few tenths of an Å, as a real surface's vibrations would bring. The surface is undamaged, where one under a plasma is soon disordered. The electrons stay in their ground state, so an ion's neutralisation energy and any heating of the electrons are left out. Along the part of its path that lies no more than 1 Å outside the slab, Lindhard and Scharff's formula puts the projectile's loss to them at 1.6 eV (3% of its energy), which is only a rough guide for so slow an atom, and ignores the slab's gap, which should lessen it. The usual cells' sizes and frictions were tested with the learned potential NEP89 and a ZBL repulsion, on 780 impacts of Ar at 25 to 75 eV on 13 surfaces, against cells of about 800 to 1,500 atoms, which for the amorphous ones were wider but no deeper. The projectile's fate was the same in 97%, and the energy that it kept differed by a mean 0.4% of the impact's. Where either cell lost an atom off its top, both lost as many in about 70%. The counts of broken bonds differed by 28% of their mean. The sheet has no substrate, which would stiffen it, and could catch or send back what passes through. This sort of impact hasn't been checked against measurements.", "doubts": ["Some of these results are doubtful; see the notes after them."], "depths": "Depths count down from the host's top, which is the highest atom of its own elements in the slab at rest, outside any loose molecule, and are negative above that. Bonds are judged by distance.", "first_atoms_near_the_line_of_flight_in_r²SCAN": [{"atom": "S", "depth_Å": 0.0, "off_the_line_by_Å": 1.77, "bonded_to": "3 W", "its_shortest_bond_Å": 2.41, "Bader_charge_e": -0.7}, {"atom": "S", "depth_Å": 0.0, "off_the_line_by_Å": 1.8, "bonded_to": "3 W", "its_shortest_bond_Å": 2.41, "Bader_charge_e": -0.7}, {"atom": "S", "depth_Å": 0.0, "off_the_line_by_Å": 1.93, "bonded_to": "3 W", "its_shortest_bond_Å": 2.41, "Bader_charge_e": -0.7}, {"atom": "W", "depth_Å": 1.56, "off_the_line_by_Å": 0.1, "bonded_to": "6 S", "its_shortest_bond_Å": 2.41, "Bader_charge_e": 1.41}], "outcome_in_r²SCAN": "The Ar is reflected, and keeps 16.41 eV (32.8% of its energy). Knocked out through the back: WS. Once relaxed, the slab's remaining atoms are within 0.8 Å of their places, and no bond between them is broken or new.", "the_trajectory_in_r²SCAN": {"fs": 704, "steps": 226, "the_projectile's_greatest_depth_Å": 0.18, "its_closest_approaches_Å": {"S": 1.92, "W": 1.46}, "falls_to_a_lower_electronic_state": ["0.02 eV at 42 fs", "0.19 eV at 539 fs", "0.12 eV at 679 fs"], "what_came_clear": [{"what": "Ar", "through": "the top", "clear_after_fs": 77, "kinetic_energy_far_away_eV": 16.41, "degrees_from_the_normal": 6, "turned_by_degrees": 174, "cost_of_the_rest_of_its_way_when_taken_out_eV": 0.02}, {"what": "WS", "through": "the back", "clear_after_fs": 331, "from_depths_Å": [1.6, 3.1], "kinetic_energy_far_away_eV": 2.33, "degrees_from_the_normal": 8, "cost_of_the_rest_of_its_way_when_taken_out_eV": 0.22, "kinetic_energy_of_spinning_and_vibrating_then_eV": 2.7}], "greatest_kinetic_energy_of_one_of_the_slab's_atoms_eV": {"S": {"in_the_trajectory": 4.2, "from_a_head-on_collision_of_two_free_atoms": 49.4}, "W": {"in_the_trajectory": 14.32, "from_a_head-on_collision_of_two_free_atoms": 29.33}}, "some_steps": {"columns": ["fs", "the projectile's depth, Å", "its kinetic energy, eV", "its nearest atom, Å", "the slab's kinetic energy, eV", "the potential energy, eV"], "rows": [[0.8, -3.27, 50.02, "S 3.72", 0.0, -0.02], [5.0, -2.62, 49.84, "S 3.16", 0.0, 0.16], [9.2, -1.97, 48.62, "S 2.65", 0.01, 1.38], [13.5, -1.32, 43.73, "S 2.22", 0.11, 6.17], [18.2, -0.68, 33.02, "S 1.96", 1.15, 15.89], [23.9, -0.05, 16.7, "W 1.63", 5.0, 28.25], [27.8, 0.56, "W 1.46", 10.86, 38.83], [36.8, -0.28, 13.34, "W 2.22", 21.84, 15.0], [44.5, -0.93, 15.67, "S 2.83", 19.24, 15.32], [51.9, -1.57, 16.26, "S 3.16", 18.03, 15.93], [66.5, -2.87, 16.44, "S 3.72", 15.83, 17.96], [73.8, -3.51, 16.43, "S 4.00", 14.06, 19.74], [114.0, null, null, null, 14.68, 19.1], [699.9, null, null, null, 5.37, 20.51]]}}, "the_hardest_collision": {"about": "The step with the greatest force on the projectile, before anything had left. Its potential energy counts from the slab at rest and the projectile far away, and is a single point in each method on r²SCAN's structures.", "fs": 27.8, "depth_Å": 0.17, "nearest_atom": "W", "distance_Å": 1.46, "r²SCAN_force_eV_per_Å": 95.1, "the_projectile's_kinetic_energy_eV": 0.56, "potential_energy_eV": {"r²SCAN": 38.83, "r²SCAN+rVV10": 38.63, "PBEsol": 36.99, "RPBE": 39.42}, "the_methods'_spread": "2.43 eV, which is 5% of the impact's energy", "potential_energy_in_tests_eV": {"r²SCAN with a cutoff of 600 eV": 38.69}}, "afterwards": {"about": "The slab was relaxed in r²SCAN to forces of 0.03 eV/Å, which can leave a few tenths of an eV of strain. The lasting energy is that of this slab, and of each atom or group that was taken out, relaxed and at rest, over the untouched slab's and the free projectile's. The other methods' are single points on r²SCAN's structures. One k-point couples the damage to its periodic images, so each method's value includes +0.08 eV, by which a shifted 2×2 mesh changes r²SCAN's on the same structures. Places are given less the layer's own drift and ripples.", "lasting_energy_eV (negative is downhill)": {"r²SCAN": 14.23, "r²SCAN+rVV10": 14.81, "PBEsol": 15.36, "RPBE": 12.92}, "methods_on_its_sign": "they agree", "starting_places_with_no_like_atom_within_1_Å": "1 W and 1 S"}, "starting_structure": {"about": "36 atoms at and beneath the first contact, relaxed in r²SCAN. All places are in Cartesian Å, with x and y from the aim, and z from the host's top. The line of flight crosses x = y = 0 at z = -1.56.", "cell": [[-9.512, 16.475, 0.0], [-9.512, -16.475, 0.0], [0.0, 0.0, 17.1]], "r²SCAN_gap_on_these_k-points_eV": 2.03, "atoms": ["S 1.49 -0.95 0.00", "S -0.09 1.80 0.00", "S -1.68 -0.95 0.00", "S 3.08 1.80 0.00", "S -0.09 -3.69 0.00", "S -3.27 1.80 0.00", "S 4.66 -0.95 0.00", "S 1.49 4.54 0.00", "S 3.08 -3.69 0.00", "S -1.68 4.54 0.00", "S -3.27 -3.69 0.00", "S -4.85 -0.95 0.00", "W -0.09 -0.03 -1.56", "W 3.08 -0.03 -1.56", "W 1.49 2.71 -1.56", "W 1.49 -2.78 -1.56", "W -1.68 2.71 -1.56", "W -1.68 -2.78 -1.56", "W -3.27 -0.03 -1.56", "W 4.66 2.71 -1.56", "W 4.66 -2.78 -1.56", "W -0.10 5.46 -1.56", "W -0.09 -5.53 -1.56", "W -4.85 2.71 -1.56", "S 1.49 -0.95 -3.13", "S -0.10 1.80 -3.13", "S -1.68 -0.95 -3.13", "S 3.08 1.80 -3.13", "S -0.10 -3.70 -3.13", "S -3.27 1.80 -3.13", "S 4.66 -0.95 -3.13", "S 1.49 4.54 -3.13", "S 3.08 -3.70 -3.13", "S -1.68 4.54 -3.13", "S -3.27 -3.70 -3.13", "S -4.85 -0.95 -3.13"]}, "notes_on_the_results": {"doubts": ["The run reached its limit of time at 704 fs, so more might yet have happened."]}, "run_times": ["r²SCAN relaxation in VASP (108 atoms): 1,420 s on 32 vCPUs (Intel Xeon).", "single points of a free atom or molecule in VASP, in several spin states (r²SCAN), 3 runs (1 to 2 atoms): 32 to 245 s each on 16 vCPUs (AMD EPYC, Intel Xeon).", "a leg of a r²SCAN trajectory in VASP, 12 runs (109 atoms): 5,559 to 10,045 s each on 32 vCPUs (AMD EPYC, Intel Xeon).", "single points in VASP (r²SCAN, r²SCAN+rVV10, PBEsol, RPBE), 3 runs (106 to 109 atoms): 535 to 931 s each on 32 vCPUs (AMD EPYC, Intel Xeon).", "single points of a free atom or molecule in VASP, in several spin states (r²SCAN, r²SCAN+rVV10, PBEsol, RPBE), 2 runs (1 to 2 atoms): 54 to 290 s each on 16 vCPUs (AMD EPYC).", "r²SCAN relaxation in VASP, after an impact (106 atoms): 4,906 s on 32 vCPUs (AMD EPYC).", "r²SCAN relaxation in VASP, after an impact (2 atoms): 490 s on 4 vCPUs (AMD EPYC).", "single point in VASP (r²SCAN), 4 runs (106 to 109 atoms): 582 to 1,304 s each on 32 vCPUs (AMD EPYC, Intel Xeon).", "r²SCAN single point in VASP, with Bader's charges by critic2 (108 atoms): 315 s on 32 vCPUs (AMD EPYC)."]}